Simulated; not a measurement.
{"formula": "MgTiIrIn", "space_group": "P4mm", "property": "electric field gradients and quadrupole couplings", "method": {"name": "r²SCAN", "program": "dft", "known_error": "These runs use the DFT code's usual PAW data, as the ground state did."}, "notes": ["The gradients are for atoms at rest. Vzz is the tensor's principal value of largest size. A coupling is the size of eQVzz/h, for the isotope's tabulated quadrupole moment Q (Stone, IAEA, INDC(NDS)-0833, 2021).", "Spin–orbit coupling is left out, which can move the gradients at and beside Ir and In. In our tests it moved some heavy elements' by next to nothing, and Bi's in Bi₂Se₃ by over half.", "The gradients are those of the magnetic state, whose order, uneven filling of the orbitals or slight distortion can give a site a gradient or an asymmetry that the structure's symmetry forbids. Where it makes a site's atoms differ, the largest is given. An NQR line leaves out the hyperfine field of that order, which would split it."], "caution": "Some of these results are doubtful; see the notes after them.", "structure": {"cell": {"a": 3.052, "c": 7.61}, "sites": [["Mg", "1a", 0, 0, 0], ["Ti", "1a", 0, 0, 0.4186], ["Ir", "1b", 0.5, 0.5, 0.2276], ["In", "1b", 0.5, 0.5, 0.6954]], "relaxed_in": "r²SCAN", "starting_structure": "a calculated one from the Alexandria database"}, "values": {"sites": {"Mg": {"Vzz_1e21_V_per_m2": 0.62, "asymmetry": 0.0, "isotope": "25Mg", "quadrupole_coupling_size_MHz": 3.0, "highest_NQR_line_MHz": 0.901}, "Ti": {"Vzz_1e21_V_per_m2": 2.94, "asymmetry": 0.0, "isotope": "49Ti", "quadrupole_coupling_size_MHz": 17.5, "highest_NQR_line_MHz": 3.76}, "Ir": {"Vzz_1e21_V_per_m2": 2.88, "asymmetry": 0.0, "Vzz_axis": "along c", "isotope": "191Ir", "quadrupole_coupling_size_MHz": 56.8, "highest_NQR_line_MHz": 28.4}, "In": {"Vzz_1e21_V_per_m2": 0.86, "asymmetry": 0.0, "isotope": "115In", "quadrupole_coupling_size_MHz": 16.1, "highest_NQR_line_MHz": 2.68}}}, "ground_state": {"method": "r²SCAN", "program": "dft", "energy_above_hull_meV_per_atom": 18, "magnetic_order": "antiferromagnetic", "kind_of_order_is_decided_in_this_method": false}, "notes_on_the_results": {"notes": ["By Löwdin's projections in the DFT code, Ir's d orbitals hold 8.21 electrons, and dxy + dx²−y² − (dxz + dyz)/2 − dz² is −0.19, with z along the axis of Vzz. These counts move charge from anions to cations, so they compare only between sites with like neighbours, and to about 0.03 electron. A positive imbalance makes Vzz more positive, but uneven p orbitals, which aren't counted, often outweigh it.", "The gradient at Ir is less sure than the known error says.", "At Mg, Ti and In, a coarser mesh of k-points may change the gradient by up to a quarter, or by 0.04 × 10²¹ V/m² where it is small.", "The remaining notes are on the crystal's structure and ground state.", "The magnetic order is undecided, since the lowest states are too close to rank with confidence. DFT often gives a metal weak moments that the real one lacks, so this one's may not be real."]}, "run_times": {"this_property": ["r²SCAN single point with electric field gradients (8 atoms, 2,888 k-points, spin-polarised): 78 s on 16 vCPUs (Intel Xeon).", "r²SCAN single point with electric field gradients on a coarser k-mesh as a check (8 atoms, 1,350 k-points, spin-polarised): 5.8 min on 4 vCPUs (Intel Xeon).", "r²SCAN single point (8 atoms, 1,452 k-points, spin-polarised): 78 s on 16 vCPUs (AMD EPYC).", "Together these used 65 vCPU-minutes."]}}